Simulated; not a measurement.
{"material": "amorphous Ga₂O₃ on monolayer MoTe₂", "family": "amorphous insulators on monolayer channels", "design": {"channel": "MoTe2", "host": "Ga", "guest": null, "share": 0.2, "nitrogen": 0}, "what": "one periodic stack of amorphous Ga₂O₃ and monolayer MoTe₂, with two interfaces", "formula": "Ga68Mo12H8O106Te24", "method": "A stack is periodic, with one perfect trigonal prismatic sheet of 12 formula units between the two faces of a film of the insulator. The film was melted and quenched alone by the learned potential PET-MAD, with every mass set to 25 u, and four hydrogens on each face, which extra anions balance (two H₂O in an oxide). Restraints kept it within 21 Å, the anions apart, and each hydrogen on an anion near its face. That potential, with D3's dispersion, laid the sheet on the film and set the stack's height. Then r²SCAN+rVV10 relaxed its atoms for up to about eight steps at Γ, and r²SCAN at one other k-point lined up the sheet and the film's middle by the potentials at their atoms. The insulator's edges are medians over 6 cells of the glass alone, which PET-MAD quenched and r²SCAN relaxed. They are from PBE0 with 1/ε∞ of exact exchange, in one snapshot of PET-MAD's zero-point and 300 K vibrations. The sheet is cut from the 2H crystal, as r²SCAN+rVV10 relaxes that. Its edges are the free sheet's in HSE06, each moved as spin–orbit coupling moves r²SCAN's. The code is our DFT code, but for the crystal, the spin–orbit shifts and the glass's ε∞, which are VASP's.", "check_against_measurements": {"summary": "This method failed its check, against 20 barriers for holes by photoemission on MoS₂ and WS₂ of one or more layers. A change of insulator was 1.31 eV off (root mean square), where 0.5 was allowed and predicting no change gives 1.28. The values were 1.0 eV off, and the worst, one each of TiO₂ and ZnO, 2.5 eV. Three changes of channel on silica were 0.95 eV off, against 0.57. Six conduction edges by internal photoemission were from 0.4 eV too low to 1.4 eV too high. These figures are from before hydrogen was tethered to the anions in the melt. The channel's gap, which the barrier for electrons subtracts, is unchecked, as are the density, the permittivity and the bonds.", "properties": {}}, "caveats": ["The barriers rest on the dipoles of the film's faces, which the potential and the assumed amount of hydrogen set, and the standard errors leave that out. The potential feels no long-range field, and nothing keeps a film unpolarised. So a stack's barriers are for the film's middle, between faces whose own can differ by 2 eV. An insulator that is grown on a sheet may meet it quite differently, and its screening of the sheet's gap isn't included.", "A stack has a gap if r²SCAN gives it over 0.3 eV at its one k-point. The others are averaged in, and the mean is unsound if they are the majority.", "By our own rule, a cell is partly crystallised if its cations' strongest Bragg peak is over half a perfect crystal's. Glassy ones have 0.15 to 0.4 of it, and some lie between.", "The hybrid's gaps of these glasses can miss those of real films by about 2 eV either way. Silica's is 9.9 eV against a measured 8.9 (Afanas'ev and Stesmans, 2000).", "The quick quench leaves defects in some films, such as molecules of water, or silicon with under four anions."], "this_stack": {"electron_barrier_ev": -0.56, "hole_barrier_ev": 3.873, "r2scan_gap_at_one_k_point_ev": 0.897}, "mean_of_all_stacks": {"electron_barrier_ev": -0.324, "hole_barrier_ev": 3.636, "percent_with_a_gap": 93.333}, "partly_crystallised": false, "strongest_bragg_peak_of_the_cations": 0.15, "closest_pair_across_without_hydrogen": {"atoms": "Te–O", "angstrom": 2.78}, "hydrogens_on_no_anion": 0, "quench_ps": 15.3, "structure_from_learned_potential": {"lattice_angstrom": [[12.271, 0.0, 0.0], [-6.135, 10.627, 0.0], [0.0, 0.0, 26.134]], "sites_fractional": [["Mo", 0.1569, 0.6818, 0.0565], ["Te", 0.8238, 0.3492, 0.9867], ["Te", 0.8237, 0.3498, 0.125], ["Mo", 0.3253, 0.0162, 0.0568], ["Te", 0.99, 0.6812, 0.9875], ["Te", 0.9883, 0.6806, 0.1243], ["Mo", 0.1561, 0.1861, 0.0576], ["Te", 0.8237, 0.8489, 0.9872], ["Te", 0.8249, 0.8496, 0.1245], ["Mo", 0.3239, 0.5172, 0.0575], ["Te", 0.991, 0.1839, 0.9876], ["Te", 0.9888, 0.1842, 0.1259], ["Mo", 0.4941, 0.8496, 0.0567], ["Te", 0.158, 0.5163, 0.9875], ["Te", 0.156, 0.5159, 0.1262], ["Mo", 0.4902, 0.3492, 0.057], ["Te", 0.1576, 0.0191, 0.9893], ["Te", 0.1564, 0.0169, 0.1234], ["Mo", 0.6575, 0.6823, 0.0564], ["Te", 0.323, 0.3502, 0.989], ["Te", 0.3241, 0.3506, 0.1263], ["Mo", 0.8248, 0.017, 0.0561], ["Te", 0.4907, 0.6822, 0.9879], ["Te", 0.4923, 0.6832, 0.126], ["Mo", 0.6578, 0.1836, 0.056], ["Te", 0.3271, 0.8492, 0.9891], ["Te", 0.3262, 0.8481, 0.1242], ["Mo", 0.8226, 0.5146, 0.0558], ["Te", 0.49, 0.1826, 0.9874], ["Te", 0.4913, 0.1828, 0.1254], ["Mo", 0.9896, 0.848, 0.0558], ["Te", 0.6561, 0.5148, 0.9872], ["Te", 0.6578, 0.5162, 0.1252], ["Mo", 0.9903, 0.3503, 0.0565], ["Te", 0.658, 0.0165, 0.987], ["Te", 0.6587, 0.0181, 0.1247], ["O", 0.8902, 0.0692, 0.3073], ["Ga", 0.2253, 0.7815, 0.2503], ["O", 0.0017, 0.8297, 0.4811], ["O", 0.712, 0.8949, 0.2302], ["Ga", 0.207, 0.0764, 0.69], ["Ga", 0.8392, 0.4669, 0.3121], ["O", 0.9857, 0.7982, 0.3653], ["O", 0.7061, 0.5797, 0.6715], ["O", 0.5335, 0.7379, 0.29], ["O", 0.7361, 0.4006, 0.749], ["O", 0.0983, 0.9428, 0.7336], ["Ga", 0.389, 0.9422, 0.3234], ["O", 0.1908, 0.0322, 0.5165], ["Ga", 0.5604, 0.9507, 0.7135], ["O", 0.1022, 0.7089, 0.5685], ["Ga", 0.0853, 0.7359, 0.3439], ["O", 0.8215, 0.8813, 0.5077], ["Ga", 0.0006, 0.9419, 0.5332], ["Ga", 0.2695, 0.7933, 0.7221], ["Ga", 0.0064, 0.6334, 0.7819], ["Ga", 0.8018, 0.0086, 0.5418], ["O", 0.2109, 0.6307, 0.2758], ["O", 0.1756, 0.8618, 0.9092], ["O", 0.6529, 0.9797, 0.5024], ["O", 0.5144, 0.0132, 0.6564], ["Ga", 0.295, 0.7508, 0.4229], ["Ga", 0.4814, 0.2807, 0.6454], ["O", 0.254, 0.0856, 0.2589], ["O", 0.4168, 0.1579, 0.5939], ["O", 0.1915, 0.2021, 0.6673], ["O", 0.2138, 0.8683, 0.3113], ["O", 0.6184, 0.1966, 0.4048], ["O", 0.9732, 0.0553, 0.5708], ["O", 0.5564, 0.5902, 0.371], ["O", 0.8073, 0.5693, 0.5754], ["Ga", 0.7127, 0.5408, 0.7392], ["O", 0.8458, 0.1561, 0.4053], ["O", 0.6164, 0.5266, 0.4943], ["Ga", 0.167, 0.9269, 0.7959], ["O", 0.6963, 0.9279, 0.7141], ["O", 0.2209, 0.2515, 0.5642], ["Ga", 0.2181, 0.3976, 0.5529], ["O", 0.4633, 0.2158, 0.8063], ["O", 0.4478, 0.0782, 0.481], ["O", 0.5579, 0.7117, 0.4799], ["O", 0.446, 0.748, 0.5704], ["Ga", 0.3615, 0.996, 0.6237], ["O", 0.4461, 0.3979, 0.677], ["Ga", 0.8713, 0.7194, 0.3083], ["O", 0.929, 0.8225, 0.2502], ["Ga", 0.4477, 0.1049, 0.7557], ["O", 0.9684, 0.6358, 0.2946], ["O", 0.1405, 0.6565, 0.3839], ["Ga", 0.3003, 0.1463, 0.3292], ["O", 0.4314, 0.1062, 0.3326], ["Ga", 0.503, 0.9837, 0.5203], ["O", 0.7642, 0.6953, 0.4338], ["O", 0.9649, 0.6863, 0.6537], ["O", 0.8793, 0.6625, 0.7534], ["O", 0.222, 0.84, 0.4559], ["Ga", 0.3809, 0.6376, 0.6905], ["Ga", 0.6989, 0.7057, 0.502], ["O", 0.4325, 0.8348, 0.4706], ["O", 0.9434, 0.115, 0.6686], ["Ga", 0.7964, 0.2769, 0.5282], ["O", 0.5813, 0.0778, 0.7579], ["O", 0.9601, 0.4793, 0.8066], ["O", 0.1812, 0.4601, 0.8344], ["Ga", 0.9173, 0.2061, 0.7173], ["O", 0.4206, 0.7913, 0.72], ["Ga", 0.3709, 0.7032, 0.3063], ["O", 0.349, 0.4117, 0.4205], ["O", 0.2064, 0.0464, 0.844], ["O", 0.6687, 0.8867, 0.3887], ["O", 0.5187, 0.659, 0.6553], ["Ga", 0.1339, 0.4601, 0.308], ["O", 0.9472, 0.4677, 0.6606], ["Ga", 0.208, 0.4276, 0.43], ["Ga", 0.5918, 0.863, 0.4515], ["O", 0.6917, 0.3195, 0.302], ["Ga", 0.6528, 0.1556, 0.6315], ["O", 0.6463, 0.3016, 0.6485], ["O", 0.7508, 0.5634, 0.3325], ["O", 0.3101, 0.9367, 0.7619], ["O", 0.1516, 0.153, 0.3347], ["O", 0.7133, 0.9354, 0.6049], ["O", 0.0231, 0.0523, 0.2334], ["Ga", 0.5523, 0.2505, 0.4605], ["Ga", 0.5875, 0.769, 0.5988], ["Ga", 0.09, 0.4483, 0.6567], ["Ga", 0.4444, 0.4325, 0.4794], ["O", 0.3757, 0.4976, 0.5256], ["Ga", 0.662, 0.4496, 0.5453], ["O", 0.3167, 0.5309, 0.3289], ["O", 0.9263, 0.4241, 0.5622], ["O", 0.0801, 0.7715, 0.8207], ["O", 0.861, 0.8758, 0.7871], ["O", 0.1139, 0.3878, 0.4957], ["Ga", 0.4039, 0.4507, 0.3517], ["O", 0.388, 0.1421, 0.6967], ["O", 0.7288, 0.2386, 0.85], ["Ga", 0.9385, 0.5589, 0.6041], ["Ga", 0.9221, 0.8278, 0.7355], ["Ga", 0.0966, 0.9456, 0.2339], ["Ga", 0.7706, 0.949, 0.783], ["O", 0.6748, 0.6867, 0.5805], ["O", 0.3199, 0.5165, 0.7397], ["Ga", 0.2844, 0.7313, 0.5938], ["Ga", 0.093, 0.8203, 0.6207], ["Ga", 0.3052, 0.2033, 0.824], ["Ga", 0.8279, 0.7069, 0.6229], ["O", 0.2423, 0.599, 0.6498], ["O", 0.401, 0.8624, 0.2643], ["O", 0.8778, 0.1768, 0.5237], ["Ga", 0.0862, 0.7481, 0.4992], ["O", 0.9662, 0.8266, 0.5827], ["Ga", 0.1588, 0.4897, 0.7695], ["O", 0.8601, 0.4396, 0.3819], ["Ga", 0.787, 0.2714, 0.4037], ["O", 0.0894, 0.4187, 0.3827], ["O", 0.5538, 0.4845, 0.7713], ["O", 0.9469, 0.987, 0.4099], ["O", 0.7899, 0.8169, 0.3222], ["O", 0.6839, 0.3352, 0.5076], ["O", 0.4213, 0.2748, 0.4927], ["Ga", 0.7903, 0.3644, 0.6904], ["O", 0.0279, 0.5874, 0.4748], ["O", 0.9608, 0.4173, 0.2897], ["Ga", 0.8591, 0.9294, 0.263], ["Ga", 0.3149, 0.1808, 0.5472], ["O", 0.2658, 0.2658, 0.7705], ["Ga", 0.8123, 0.9565, 0.6618], ["Ga", 0.8336, 0.0183, 0.3727], ["Ga", 0.0599, 0.1752, 0.2833], ["Ga", 0.1154, 0.1136, 0.403], ["O", 0.7123, 0.4654, 0.8498], ["O", 0.1031, 0.349, 0.6074], ["O", 0.6577, 0.1411, 0.5636], ["O", 0.0567, 0.3683, 0.7202], ["Ga", 0.5592, 0.5355, 0.6363], ["O", 0.1608, 0.8493, 0.2076], ["Ga", 0.6986, 0.1067, 0.8133], ["O", 0.6569, 0.9465, 0.8271], ["O", 0.2903, 0.6033, 0.4461], ["Ga", 0.014, 0.5057, 0.4121], ["Ga", 0.6311, 0.7485, 0.3459], ["O", 0.4099, 0.3476, 0.8667], ["O", 0.3957, 0.8172, 0.3634], ["Ga", 0.2787, 0.0105, 0.4621], ["O", 0.8504, 0.1318, 0.7776], ["Ga", 0.7943, 0.3908, 0.8214], ["Ga", 0.0654, 0.499, 0.5211], ["O", 0.7857, 0.212, 0.6805], ["O", 0.2005, 0.9872, 0.6302], ["Ga", 0.0824, 0.1811, 0.6166], ["O", 0.1513, 0.6388, 0.748], ["O", 0.3656, 0.9069, 0.5659], ["O", 0.893, 0.3413, 0.4618], ["Ga", 0.9202, 0.827, 0.4221], ["O", 0.2533, 0.8191, 0.6525], ["Ga", 0.9634, 0.2313, 0.4626], ["O", 0.1199, 0.3336, 0.267], ["O", 0.2254, 0.5922, 0.548], ["O", 0.4239, 0.3179, 0.3282], ["O", 0.1055, 0.2339, 0.4379], ["O", 0.8546, 0.8359, 0.6727], ["Ga", 0.5678, 0.2782, 0.3478], ["Ga", 0.3839, 0.4047, 0.7397], ["O", 0.5327, 0.4093, 0.5905], ["Ga", 0.5569, 0.3873, 0.8265], ["Ga", 0.3899, 0.6565, 0.5067], ["O", 0.2445, 0.0775, 0.4045], ["O", 0.58, 0.3793, 0.4085], ["Ga", 0.6772, 0.5483, 0.3955], ["H", 0.9225, 0.3326, 0.277], ["H", 0.5877, 0.8032, 0.264], ["H", 0.3209, 0.0757, 0.2445], ["H", 0.7115, 0.9722, 0.2243], ["H", 0.1073, 0.4471, 0.8527], ["H", 0.1302, 0.8035, 0.8808], ["H", 0.381, 0.408, 0.8664], ["H", 0.2001, 0.9432, 0.8936]]}, "structure_after_r2scan": {"lattice_angstrom": [[12.271, 0.0, 0.0], [-6.135, 10.627, 0.0], [0.0, 0.0, 26.134]], "sites_fractional": [["Mo", 0.1225, 0.6635, 0.058], ["Te", 0.7874, 0.3148, 0.9865], ["Te", 0.7877, 0.3147, 0.1309], ["Mo", 0.3069, 0.98, 0.06], ["Te", 0.9542, 0.6457, 0.9866], ["Te", 0.9562, 0.6465, 0.1305], ["Mo", 0.1208, 0.1686, 0.0619], ["Te", 0.7903, 0.8146, 0.9863], ["Te", 0.7897, 0.8135, 0.1296], ["Mo", 0.3051, 0.4811, 0.0596], ["Te", 0.9573, 0.1495, 0.9872], ["Te", 0.9506, 0.1496, 0.1317], ["Mo", 0.4445, 0.7987, 0.0577], ["Te", 0.1218, 0.4799, 0.9963], ["Te", 0.1207, 0.4804, 0.1214], ["Mo", 0.4372, 0.2972, 0.0602], ["Te", 0.1231, 0.9869, 0.0001], ["Te", 0.1209, 0.9816, 0.1191], ["Mo", 0.623, 0.6631, 0.0584], ["Te", 0.2863, 0.3133, 0.9886], ["Te", 0.2897, 0.3174, 0.1331], ["Mo", 0.8064, 0.9822, 0.0585], ["Te", 0.4559, 0.6456, 0.9865], ["Te", 0.458, 0.6491, 0.1307], ["Mo", 0.6212, 0.1646, 0.0587], ["Te", 0.2918, 0.8149, 0.9869], ["Te", 0.2931, 0.8092, 0.129], ["Mo", 0.8036, 0.48, 0.0589], ["Te", 0.4529, 0.1471, 0.9875], ["Te", 0.4553, 0.147, 0.1317], ["Mo", 0.9389, 0.7964, 0.0585], ["Te", 0.6201, 0.4785, 0.9964], ["Te", 0.6225, 0.4815, 0.1219], ["Mo", 0.9373, 0.298, 0.0586], ["Te", 0.6247, 0.9834, 0.9951], ["Te", 0.6236, 0.9824, 0.1201], ["O", 0.9002, 0.0798, 0.3085], ["Ga", 0.2352, 0.7927, 0.249], ["O", 0.0064, 0.8337, 0.4816], ["O", 0.7143, 0.9035, 0.2344], ["Ga", 0.2199, 0.0928, 0.6939], ["Ga", 0.8467, 0.4773, 0.312], ["O", 0.9938, 0.8067, 0.3651], ["O", 0.7127, 0.5842, 0.6706], ["O", 0.5401, 0.7443, 0.2899], ["O", 0.7502, 0.4079, 0.7457], ["O", 0.108, 0.9523, 0.7345], ["Ga", 0.3981, 0.952, 0.3235], ["O", 0.1978, 0.0365, 0.5173], ["Ga", 0.5672, 0.9538, 0.7133], ["O", 0.1087, 0.717, 0.569], ["Ga", 0.0948, 0.7466, 0.3425], ["O", 0.828, 0.8869, 0.5082], ["Ga", 0.0075, 0.9472, 0.5332], ["Ga", 0.2788, 0.7998, 0.7224], ["Ga", 0.0119, 0.6431, 0.7785], ["Ga", 0.8085, 0.0147, 0.5411], ["O", 0.2177, 0.641, 0.2774], ["O", 0.1251, 0.8567, 0.9135], ["O", 0.6589, 0.9841, 0.5027], ["O", 0.5224, 0.0164, 0.6557], ["Ga", 0.3014, 0.7581, 0.4226], ["Ga", 0.4922, 0.288, 0.6434], ["O", 0.2602, 0.0949, 0.2557], ["O", 0.4238, 0.1638, 0.593], ["O", 0.2009, 0.2121, 0.6657], ["O", 0.2245, 0.8793, 0.3115], ["O", 0.6259, 0.205, 0.4047], ["O", 0.9804, 0.0623, 0.5699], ["O", 0.5637, 0.5978, 0.3707], ["O", 0.8169, 0.577, 0.5753], ["Ga", 0.7183, 0.544, 0.7382], ["O", 0.8504, 0.1614, 0.4053], ["O", 0.6237, 0.5346, 0.4944], ["Ga", 0.1772, 0.9337, 0.7967], ["O", 0.7046, 0.9335, 0.7133], ["O", 0.2281, 0.2577, 0.5628], ["Ga", 0.2256, 0.4039, 0.5523], ["O", 0.4756, 0.22, 0.8075], ["O", 0.4555, 0.0849, 0.4809], ["O", 0.5641, 0.7188, 0.4795], ["O", 0.4542, 0.7556, 0.5704], ["Ga", 0.368, 0.0038, 0.625], ["O", 0.4538, 0.4022, 0.6746], ["Ga", 0.8807, 0.7317, 0.3071], ["O", 0.9364, 0.836, 0.2502], ["Ga", 0.458, 0.1121, 0.7552], ["O", 0.9752, 0.645, 0.2946], ["O", 0.1469, 0.6664, 0.3841], ["Ga", 0.3077, 0.1551, 0.3245], ["O", 0.4384, 0.116, 0.3319], ["Ga", 0.5106, 0.9913, 0.521], ["O", 0.7717, 0.703, 0.4334], ["O", 0.9731, 0.6933, 0.6542], ["O", 0.8837, 0.6696, 0.7527], ["O", 0.2297, 0.847, 0.4567], ["Ga", 0.3867, 0.6379, 0.6928], ["Ga", 0.7052, 0.7129, 0.501], ["O", 0.4381, 0.8405, 0.4713], ["O", 0.9521, 0.1196, 0.6679], ["Ga", 0.8043, 0.284, 0.5271], ["O", 0.5902, 0.0834, 0.7564], ["O", 0.9739, 0.4866, 0.802], ["O", 0.1974, 0.4625, 0.8314], ["Ga", 0.9229, 0.2092, 0.7161], ["O", 0.428, 0.7948, 0.7207], ["Ga", 0.3796, 0.7136, 0.3058], ["O", 0.3565, 0.4199, 0.4203], ["O", 0.2136, 0.051, 0.845], ["O", 0.6748, 0.8938, 0.3887], ["O", 0.5246, 0.664, 0.6554], ["Ga", 0.1421, 0.4719, 0.3077], ["O", 0.9595, 0.4758, 0.6587], ["Ga", 0.2151, 0.4357, 0.4287], ["Ga", 0.5967, 0.8697, 0.4509], ["O", 0.6993, 0.3291, 0.3032], ["Ga", 0.6598, 0.1583, 0.6305], ["O", 0.6557, 0.3067, 0.6462], ["O", 0.7588, 0.5744, 0.3315], ["O", 0.3198, 0.9437, 0.7617], ["O", 0.161, 0.1621, 0.3341], ["O", 0.721, 0.942, 0.6045], ["O", 0.0292, 0.0653, 0.233], ["Ga", 0.5595, 0.2573, 0.4602], ["Ga", 0.5944, 0.7752, 0.5995], ["Ga", 0.102, 0.4554, 0.6574], ["Ga", 0.4522, 0.4398, 0.4788], ["O", 0.3831, 0.5049, 0.5252], ["Ga", 0.6726, 0.4581, 0.5443], ["O", 0.3241, 0.5403, 0.3302], ["O", 0.9331, 0.4308, 0.5613], ["O", 0.0876, 0.7768, 0.819], ["O", 0.8723, 0.8859, 0.7869], ["O", 0.1218, 0.3947, 0.4956], ["Ga", 0.411, 0.4592, 0.3511], ["O", 0.4008, 0.1478, 0.6951], ["O", 0.7378, 0.2466, 0.8468], ["Ga", 0.9507, 0.5691, 0.603], ["Ga", 0.9323, 0.8368, 0.7354], ["Ga", 0.1005, 0.9571, 0.2256], ["Ga", 0.7784, 0.9547, 0.7825], ["O", 0.6817, 0.6931, 0.581], ["O", 0.3215, 0.5105, 0.7381], ["Ga", 0.2945, 0.739, 0.5946], ["Ga", 0.1017, 0.8297, 0.6223], ["Ga", 0.3159, 0.2058, 0.8242], ["Ga", 0.8356, 0.7126, 0.6232], ["O", 0.2528, 0.6056, 0.6497], ["O", 0.4099, 0.8707, 0.265], ["O", 0.8841, 0.1827, 0.5227], ["Ga", 0.0939, 0.755, 0.4995], ["O", 0.9746, 0.8358, 0.5843], ["Ga", 0.1324, 0.4886, 0.7746], ["O", 0.8669, 0.4488, 0.3819], ["Ga", 0.7949, 0.2792, 0.4021], ["O", 0.096, 0.4287, 0.3825], ["O", 0.5579, 0.4824, 0.7684], ["O", 0.9551, 0.9954, 0.411], ["O", 0.7986, 0.8285, 0.3235], ["O", 0.6921, 0.3425, 0.5069], ["O", 0.4293, 0.2823, 0.4924], ["Ga", 0.8016, 0.3715, 0.6865], ["O", 0.0359, 0.5946, 0.4751], ["O", 0.9671, 0.4253, 0.2913], ["Ga", 0.8668, 0.9419, 0.2624], ["Ga", 0.3224, 0.1868, 0.5464], ["O", 0.28, 0.248, 0.763], ["Ga", 0.8203, 0.9618, 0.6609], ["Ga", 0.8406, 0.0238, 0.3727], ["Ga", 0.0676, 0.186, 0.283], ["Ga", 0.1246, 0.1209, 0.4023], ["O", 0.7273, 0.4787, 0.8422], ["O", 0.1117, 0.3558, 0.6074], ["O", 0.6631, 0.147, 0.5623], ["O", 0.0583, 0.3727, 0.7207], ["Ga", 0.5667, 0.5421, 0.635], ["O", 0.1585, 0.8489, 0.2083], ["Ga", 0.7051, 0.1114, 0.8124], ["O", 0.6603, 0.9501, 0.8244], ["O", 0.2959, 0.6103, 0.4462], ["Ga", 0.0211, 0.5155, 0.4118], ["Ga", 0.6379, 0.7561, 0.3452], ["O", 0.417, 0.3554, 0.8629], ["O", 0.4035, 0.8265, 0.3642], ["Ga", 0.286, 0.017, 0.4621], ["O", 0.8579, 0.1375, 0.777], ["Ga", 0.8036, 0.3958, 0.8168], ["Ga", 0.0736, 0.5053, 0.5209], ["O", 0.7949, 0.2176, 0.6783], ["O", 0.2086, 0.9957, 0.6334], ["Ga", 0.0906, 0.1871, 0.6154], ["O", 0.1552, 0.6456, 0.7459], ["O", 0.3735, 0.9148, 0.5668], ["O", 0.8998, 0.3478, 0.461], ["Ga", 0.9283, 0.8348, 0.4218], ["O", 0.2618, 0.8253, 0.6528], ["Ga", 0.9705, 0.2382, 0.4615], ["O", 0.1302, 0.3454, 0.2682], ["O", 0.233, 0.6012, 0.548], ["O", 0.4314, 0.3269, 0.3276], ["O", 0.1122, 0.2424, 0.4358], ["O", 0.8612, 0.8411, 0.673], ["Ga", 0.5728, 0.286, 0.3478], ["Ga", 0.385, 0.4023, 0.7366], ["O", 0.5429, 0.4163, 0.5891], ["Ga", 0.5662, 0.3936, 0.8254], ["Ga", 0.3966, 0.6641, 0.5066], ["O", 0.2516, 0.0836, 0.4053], ["O", 0.5876, 0.3882, 0.4085], ["Ga", 0.6851, 0.557, 0.3943], ["H", 0.9343, 0.349, 0.2715], ["H", 0.5962, 0.8118, 0.2638], ["H", 0.3298, 0.0939, 0.2389], ["H", 0.7085, 0.9722, 0.2193], ["H", 0.148, 0.4594, 0.8605], ["H", 0.0935, 0.8009, 0.8838], ["H", 0.3895, 0.4167, 0.8659], ["H", 0.1639, 0.9403, 0.8982]]}, "definitions": "The barrier for holes is the channel's valence edge less the insulator's, and that for electrons is the insulator's conduction edge less the channel's. By our own rule, the glass's valence edge passes over one filled level for every 20 anions, which in oxides usually puts it 0.2 to 0.7 eV under the highest, and with nitrogen can put it further. Its conduction edge passes over up to as many empty levels that are spread over fewer than ten atoms.", "run_times": ["r²SCAN and HSE06 on the channel in our DFT code, 2 runs (3 to 12 atoms): 17 to 235 s each on 16 vCPUs (AMD EPYC, Intel Xeon).", "melt, quench and vibrations of the glass with PET-MAD, 6 runs (125 atoms): 2,142 to 2,286 s each on 4 vCPUs (AMD EPYC).", "r²SCAN relaxation of the glass in our DFT code, 6 runs (125 atoms): 135 to 645 s each on 16 vCPUs (AMD EPYC, Intel Xeon).", "levels of the glass in our DFT code, once with HSE06 and twice with dielectric-dependent PBE0, 6 runs (125 atoms): 434 to 827 s each on 16 vCPUs (AMD EPYC).", "melt and quench of the film with PET-MAD, 16 runs (182 atoms): 2,116 to 4,493 s each on 4 vCPUs (AMD EPYC).", "relaxation of the sheet on the film with PET-MAD and D3, 16 runs (218 atoms): 490 to 1,117 s each on 4 vCPUs (AMD EPYC).", "r²SCAN+rVV10 relaxation of the stack in our DFT code, 15 runs (218 atoms): 106 to 321 s each on 16 vCPUs (AMD EPYC, Intel Xeon).", "r²SCAN+rVV10 relaxation of the stack in our DFT code, with no result as it stopped with an error, 2 runs: 281 to 471 s each on 16 vCPUs (AMD EPYC, Intel Xeon)."]}